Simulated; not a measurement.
{"formula": "LaGa2Al2", "space_group": "I4/mmm", "property": "surface energy and work function", "of": {"face": "(1 0 1)", "termination": "half a plane of La, with Al at 1.00 Å beneath it as cut"}, "method": {"name": "r²SCAN on a slab", "program": "dft", "known_error": "In our r²SCAN tests, work functions were 0.2 eV too low on average and up to 0.7 (37 faces of 16 crystals), and five elements' mean surface energies within 21% of measurement; compounds' are untested."}, "notes": ["The surface stress is rough: in our test on one face of a metal, it went from 0.8 to 1.9 N/m with the mesh and the thickness.", "The cut leaves half of one plane on each side, and a face that ends in a whole plane can have very different values.", "The cut breaks 15.7 La–Al (3.51 Å), 15.7 La–Ga (3.27 Å), 7.9 Al–Al (3.02 Å) and 7.9 Ga–Al (2.62 Å) bonds per nm², for the two new faces together.", "The slab is bare and stoichiometric. A learned potential (PET-OMat) chose its cut and starting positions, from which r²SCAN relaxed it. A reconstruction may have been missed, and no other thickness was tried."], "values": {"surface_energy_J_per_m2": 1.07, "work_function_eV": 3.04, "tensile_surface_stress_averaged_over_directions_N_per_m": 0.9, "outer_atoms_move_out_from_slab_middle_A": {"La": -0.31}}, "structure": {"cell": {"a": 4.265, "c": 11.145}, "sites": [["La", "2a", 0, 0, 0], ["Ga", "4e", 0, 0, 0.386], ["Al", "4d", 0, 0.5, 0.25]], "relaxed_in": "r²SCAN", "starting_structure": "a calculated one from the Materials Project", "slab": {"atoms": 40, "thickness_A": 15.9, "surface_cell": {"a": 4.26, "b": 11.93, "gamma": 90.0}}}, "ground_state": {"method": "r²SCAN", "program": "dft", "energy_above_hull_meV_per_atom": 0, "magnetic_order": "none"}, "notes_on_the_results": {"notes": ["Another cut of this face gives 1.1 J/m², as the mean of its two sides."]}, "run_times": {"this_property": ["The learned potential PET-OMat, first guess at the structure, which DFT may not use (5 atoms): 9 s on 4 vCPUs (AMD EPYC).", "The learned potential PET-OMat, screening and relaxations of candidate slabs, 3 runs (at most 112 atoms): from 31 s (1 face) to 1.9 min (12 faces) on 16 vCPUs, summing to 2.9 min.", "r²SCAN relaxation in a fixed cell (30 atoms, 36 k-points, cell with vacuum, 5 steps): 46 s on 16 vCPUs (Intel Xeon).", "r²SCAN single point (30 atoms, 81 k-points, cell with vacuum): 39 s on 16 vCPUs (AMD EPYC).", "r²SCAN single point (5 atoms, 2,025 k-points): 36 s on 4 vCPUs (Intel Xeon 6975P-C).", "r²SCAN relaxation in a fixed cell, 3 runs (cell with vacuum): from 31 s (20 atoms, 81 k-points, 5 steps) to 67 s (40 atoms, 36 k-points, 7 steps) on 16 vCPUs (AMD EPYC), summing to 2.2 min.", "r²SCAN single point, 5 runs: from 23 s (10 atoms, 1,105 k-points) to 46 s (40 atoms, 65 k-points, cell with vacuum) on 16 vCPUs (AMD EPYC), summing to 2.8 min.", "r²SCAN single point (5 atoms, 2,873 k-points): 34 s on 4 vCPUs (AMD EPYC).", "Together these used 2.6 vCPU-hours.", "These runs were for 4 cuts of its faces together."]}}